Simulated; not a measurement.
{"formula": "Cs2Y2NpSe6", "space_group": "C2/m", "property": "altermagnetism and spin splitting", "method": {"name": "r²SCAN+rVV10", "program": "dft", "known_error": "Its classing of a given order agreed with a second analysis for all 137 antiferromagnets in our tests, so it is as sure as the calculated order and structure."}, "notes": ["These values belong to the calculated collinear order, which may well not be the real one, and another order would have others.", "The values leave out spin–orbit coupling.", "The remaining notes are on the crystal's structure and ground state.", "A partly filled 5f shell has several states in r²SCAN, and a calculation can end in one that is up to 0.1 eV per atom above the lowest, with another gap and another ranking of the magnetic orders.", "The moments on neptunium are the spins alone, without the orbital moment, which opposes the spin and is usually as large or larger. The real moments on neptunium, and their order, may be quite different, or they may vanish.", "r²SCAN puts the filled 5f levels of neptunium too high and the empty ones too low, so the real gap may be much wider than r²SCAN's.", "With spin–orbit coupling a gap in r²SCAN+rVV10 is usually too narrow, so it needn't be nearer the real one than the gap without.", "r²SCAN+rVV10 can choose the wrong magnetic order, or give one to a crystal that really has none."], "caution": "The crystal's structure or ground state is in some doubt; see the notes after the results.", "values": {"is_altermagnet": false, "largest_spin_moment_within_a_sphere_μB": 3.05}, "structure": {"cell": {"a": 7.192, "b": 12.459, "c": 8.826, "beta": 106.1}, "sites": [["Cs", "4g", 0, 0.1686, 0], ["Y", "4h", 0, 0.3332, 0.5], ["Np", "2c", 0, 0, 0.5], ["Se", "4i", 0.2671, 0, 0.3163], ["Se", "8j", 0.2274, 0.1643, 0.684]], "relaxed_in": "r²SCAN+rVV10", "starting_structure": "a calculated one from the Alexandria database"}, "ground_state": {"method": "r²SCAN+rVV10", "program": "dft", "energy_above_hull_meV_per_atom": 0, "magnetic_order": "antiferromagnetic"}, "notes_on_the_results": {"notes": ["In the calculated order, spins are opposed in 2/3 of the Np–Np pairs at 7.19 Å and in none at 8.83 Å. The real crystal's pattern can be another.", "It isn't an altermagnet, since a translation takes one spin's atoms to the other's, which makes the two spins' bands the same at every k-point. None of the orders that were searched is one.", "The remaining notes are on the crystal's structure and ground state.", "The spins lie 7.2 Å or more apart and hardly couple, so they would be paramagnetic at all but the lowest temperatures.", "The ground state's band edges weren't searched for again with spin–orbit coupling, so its gap with that may be too wide."]}}